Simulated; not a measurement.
{"formula": "EuPd2Sb2", "space_group": "P4/nmm", "property": "surface energy and work function", "of": {"face": "(1 0 0)", "termination": "EuPd2Sb2, with EuPd2Sb2 at 2.31 Å beneath it as cut"}, "method": {"name": "r²SCAN on a slab", "program": "dft", "known_error": "In our r²SCAN tests on four faces of Fe and Ni, work functions were 0.25 to 1.0 eV too low, and Fe's mean surface energy matched measurement; other magnets' are untested."}, "notes": ["The slab was started in the crystal's magnetic order, and no other was tried at the face.", "The surface stress is rough: in our test on one face of a metal, it went from 0.8 to 1.9 N/m with the mesh and the thickness.", "The moments are sizes, for each element's outermost atoms, however deep those lie. Each is within a sphere whose radius is about 0.4 of its atom's shortest bond, so a change in that bond at the face changes the value by that alone.", "The cut breaks 12.1 Eu–Pd (3.47 to 3.56 Å), 12.1 Eu–Sb (3.49 to 3.62 Å), 8.1 Pd–Sb (2.69 Å) and 4.0 Pd–Pd (3.27 Å) bonds per nm², for the two new faces together.", "The slab is bare and stoichiometric. A learned potential (PET-OMat) chose its cut and starting positions, from which r²SCAN relaxed it. A reconstruction may have been missed, and no other thickness was tried.", "The values leave out spin–orbit coupling.", "The remaining notes are on the crystal's structure and ground state.", "r²SCAN can make the volume of a compound of divalent Eu 5% too small.", "r²SCAN puts europium's filled 4f states too high, which often closes a gap.", "r²SCAN can choose the wrong magnetic order in a metal."], "caution": "The crystal's structure or ground state is in some doubt; see the notes after the results.", "values": {"surface_energy_J_per_m2": 0.73, "work_function_eV": 4.15, "tensile_surface_stress_averaged_over_directions_N_per_m": 1.9, "outer_atoms_move_out_from_slab_middle_A": {"Eu": -0.26, "Pd": {"least": -0.44, "greatest": -0.04}, "Sb": {"least": 0.13, "greatest": 0.3}}, "moment_within_spheres_of_topmost_atoms_μB": {"Eu": 6.89}, "their_moment_within_spheres_in_the_crystal_μB": {"Eu": 6.85}}, "structure": {"origin_choice": 2, "cell": {"a": 4.627, "c": 10.717}, "sites": [["Eu", "2c", 0.25, 0.25, 0.2408], ["Pd", "2a", 0.75, 0.25, 0], ["Pd", "2c", 0.25, 0.25, 0.6288], ["Sb", "2b", 0.75, 0.25, 0.5], ["Sb", "2c", 0.25, 0.25, 0.872]], "relaxed_in": "r²SCAN", "starting_structure": "a calculated one from the Materials Project", "slab": {"atoms": 60, "thickness_A": 13.9, "surface_cell": {"a": 9.25, "b": 10.72, "gamma": 90.0}}}, "ground_state": {"method": "r²SCAN", "program": "dft", "energy_above_hull_meV_per_atom": 0, "magnetic_order": "antiferromagnetic"}, "notes_on_the_results": {"notes": ["The remaining notes are on the crystal's structure and ground state.", "Learned potentials relaxed some other structures of this formula and put them higher, and DFT didn't calculate them, so one may still be lower.", "Spin–orbit coupling takes the ground state's density of states at the Fermi level from 0.54 to 0.77 per eV per atom. So large a change may come from a sharp peak, and is then unreliable."]}, "run_times": {"this_property": ["The learned potential PET-OMat, first guess at the structure, which DFT may not use (20 atoms): 12 s on 4 vCPUs (AMD EPYC).", "The learned potential PET-OMat, screening and relaxations of candidate slabs, 4 runs (at most 96 atoms): from 62 s (1 face) to 4.7 min (8 faces) on 16 vCPUs (AMD EPYC), summing to 9.0 min.", "r²SCAN relaxation in a fixed cell, 4 runs (spin-polarised, cell with vacuum): from 86 s (20 atoms, 36 k-points, 4 steps) to 7.9 min (60 atoms, 12 k-points, 6 steps) on 16 vCPUs, summing to 22 min.", "r²SCAN single point, 7 runs (spin-polarised): from 2.2 min (20 atoms, 567 k-points) to 7.4 min (60 atoms, 30 k-points, cell with vacuum) on 16 vCPUs (Intel Xeon), summing to 33 min.", "Together these used 17 vCPU-hours.", "These runs were for 4 cuts of its faces together."]}}